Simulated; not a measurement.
{"formula": "Ni2AlO4", "space_group": "Fd-3m", "property": "magnetic ground state among collinear orders", "method": {"name": "r²SCAN", "program": "dft", "known_error": "On oxides and halides that come out as metals without a U in our tests, it told rightly whether a magnet has a net moment or is an antiferromagnet in 25 of 44, and gave moments to 32 of 38 that have no magnetic order. Its competing phases and elements may have used any of our builds. Put on one zero, their energies agreed within 0.13 meV per atom in nine of ten, but about one magnetic run in fifty ended in another state."}, "notes": ["The moments are spins alone, and a site's is that within a sphere whose radius is about 0.4 of its atom's shortest bond.", "The polarisation is averaged over about 0.1 eV.", "Without a U, r²SCAN can turn an insulating oxide or halide with moments into a metal.", "r²SCAN can give a metal moments that are too large, or that the real one lacks, and can choose the wrong order."], "caution": "Some of these results are doubtful; see the notes after them.", "values": {"magnetic_order": "ferromagnetic", "kind_of_order_is_decided_in_this_method": false, "net_moment_μB_per_formula_unit": 3.0, "magnetisation_T": 0.53, "site_moments_μB": {"Ni": 1.34, "O": 0.05}, "spin_polarisation_at_fermi_level_percent": 100, "whole_band_gap_of_the_insulating_spin_eV": 2.53, "list_of_orders": [{"order": "parallel spins", "energy_meV_per_magnetic_atom": 0}, {"order": "spins opposed in 1/4 of the Ni–Ni pairs at 2.86 Å and half at 4.95 Å", "energy_meV_per_magnetic_atom": 26}, {"order": "spins opposed in 2/3 of the Ni–Ni pairs at 2.86 Å and 2/3 at 4.95 Å", "energy_meV_per_magnetic_atom": 28}, {"order": "spins opposed in 1/3 of the Ni–Ni pairs at 2.86 Å and 2/3 at 4.95 Å", "energy_meV_per_magnetic_atom": 38}]}, "structure": {"origin_choice": 2, "cell": {"a": 8.091}, "sites": [["Ni", "16c", 0, 0, 0], ["Al", "8b", 0.375, 0.375, 0.375], ["O", "32e", 0.2468, 0.2468, 0.2468]], "relaxed_in": "r²SCAN", "starting_structure": "a calculated one from the Materials Project"}, "ground_state": {"method": "r²SCAN", "program": "dft", "energy_above_hull_meV_per_atom": 57}, "notes_on_the_results": {"notes": ["By their coarse meshes of k-points, the list's energies can be several meV off.", "Another structure of this formula, one from the Materials Project in space group Imma, lies 10 meV per atom below the crystal.", "The magnetic order is undecided, since the lowest states are too close to rank with confidence. One of them has opposed spins and no net moment, and the values are for another.", "This is the lowest state found from six collinear starts. The list's distances and energies, per Ni, are from rougher runs with fewer k-points, on the structure relaxed from parallel spins. With the two compared states relaxed and with the full k-points, the best other state (spins opposed in 1/3 of the pairs at 2.86 Å and 2/3 at 4.95 Å) lies 3.3 meV per Ni higher. The list leaves out further states, from +49 up.", "The best other state, which lay at +38 meV per Ni in the rougher runs, has relaxed into a structure that differs from the ground state's by a strain of up to 3.2%. A start with parallel spins that is relaxed from there reaches no clearly lower form.", "It is a half-metal, with its gap in the minority spin."]}}